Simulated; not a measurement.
{"formula": "BaAu2SnSe3S", "space_group": "P1", "property": "band gap under pressure", "method": {"name": "r²SCAN+rVV10, from cells of slightly less and more volume with the shape and atoms relaxed, at 0 K", "program": "dft", "known_error": "In our tests of r²SCAN on nine mostly stiff crystals without moments, the gap's dE/d ln V was on average 1.0 eV from the measured one and its dE/dP 7 meV per GPa, though a soft crystal's error per GPa can be many times that."}, "notes": ["The slopes leave out spin–orbit coupling, which can change them."], "caution": "The crystal's structure or ground state is in some doubt; see the notes after the results.", "values": {"gap_slope_with_pressure_meV_per_GPa": -146, "gap_slope_with_log_volume_eV": 4.57, "least_direct_gap_slope_with_log_volume_eV": 4.69, "hydrostatic_bulk_modulus_GPa": 31.3}, "structure": {"cell": {"a": 6.632, "b": 6.685, "c": 6.706, "alpha": 103.27, "beta": 119.15, "gamma": 106.07}, "sites": [["Ba", "1a", 0, 0, 0], ["Au", "1a", 0.4979, 0.6773, 0.1761], ["Au", "1a", 0.5022, 0.3133, 0.837], ["Sn", "1a", 0.9932, 0.4906, 0.4942], ["Se", "1a", 0.0248, 0.4917, 0.8902], ["Se", "1a", 0.3996, 0.4912, 0.5414], ["Se", "1a", 0.9714, 0.8594, 0.4651], ["S", "1a", 0.6154, 0.1457, 0.1185]], "relaxed_in": "r²SCAN+rVV10", "starting_structure": "a calculated one from the Open Quantum Materials Database"}, "ground_state": {"method": "r²SCAN+rVV10", "program": "dft", "energy_above_hull_meV_per_atom": 27, "band_gap_eV": 0.88, "band_gap_with_spin_orbit_eV": 0.84, "magnetic_order": "none"}, "notes_on_the_results": {"notes": ["With 2% less and more volume (steps of 0.02 in ln V), and the shape and atoms relaxed, the pressure changes by +0.66 and −0.59 GPa, which is a bulk modulus of 31.3 GPa. Each 1% of volume changes a by 0.42%, b by 0.31% and c by 0.38%, and the angles too.", "The r²SCAN+rVV10 gap changes by −94 meV when squeezed and by +89 meV when stretched, so dE/d ln V is 4.57 eV and dE/dP is −145.7 meV per GPa.", "The least direct gap changes by −95 meV when squeezed and by +92 meV when stretched, so its dE/d ln V is 4.69 eV and its dE/dP is −149.7 meV per GPa.", "The remaining notes are on the crystal's structure and ground state.", "At its size, the gap in r²SCAN+rVV10 is typically 20 to 40% too narrow, by our tests, and can be under half the real one."]}, "run_times": {"this_property": ["r²SCAN+rVV10 relaxation in a fixed cell, 11 runs (8 atoms, 6×6×6 k-mesh): from 27 s (3 steps) to 50 s (5 steps) on 16 vCPUs (AMD EPYC), summing to 7.6 min.", "r²SCAN+rVV10 single point with band energies, 3 runs (8 atoms, 5×5×5 k-mesh, bands at 106 k-points): 16 to 20 s each on 16 vCPUs (AMD EPYC), summing to 54 s.", "Together these used 2.3 vCPU-hours."]}}